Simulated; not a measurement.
{"formula": "Hf2CoRh", "space_group": "P4/mmm", "property": "altermagnetism and spin splitting", "method": {"name": "r²SCAN", "program": "dft", "known_error": "Its classing of a given order agreed with a second analysis for all 137 antiferromagnets in our tests, so it is as sure as the calculated order and structure."}, "notes": ["The values leave out spin–orbit coupling.", "The remaining notes are on the crystal's structure and ground state.", "r²SCAN puts the magnetic metals Cr, Fe and Co too low in energy beside many of their compounds, so one that has been made can seem unstable, most of all where that element is among its competing phases.", "r²SCAN can give a metal moments that are too large, or that the real one lacks, and can choose the wrong order."], "caution": "The crystal's structure or ground state is in some doubt; see the notes after the results.", "values": {"is_altermagnet": false, "largest_spin_moment_within_a_sphere_μB": 1.56}, "structure": {"cell": {"a": 3.19, "c": 6.523}, "sites": [["Hf", "2g", 0, 0, 0.2422], ["Co", "1c", 0.5, 0.5, 0], ["Rh", "1d", 0.5, 0.5, 0.5]], "relaxed_in": "r²SCAN", "starting_structure": "a calculated one from the Alexandria database"}, "ground_state": {"method": "r²SCAN", "program": "dft", "energy_above_hull_meV_per_atom": 25, "magnetic_order": "antiferromagnetic"}, "notes_on_the_results": {"notes": ["In the calculated order, spins are parallel out to 6.38 Å, and opposed in all of the Co–Co pairs at 6.52 Å and in none at 7.13 Å. The real crystal's pattern can be another.", "It isn't an altermagnet, since a translation takes one spin's atoms to the other's, which makes the two spins' bands the same at every k-point. None of the orders that were searched is one.", "The remaining notes are on the crystal's structure and ground state.", "Against the structure on which the magnetic orders were first compared, the lowest one's relaxation strains the crystal by up to 1.8%."]}}